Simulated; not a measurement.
{"material": "amorphous Si₅₅B₄₅ oxynitride with 50% N", "nominal_atomic_percent": {"B": 18.6, "N": 29.34, "O": 29.34, "Si": 22.73}, "how_its_cells_were_made": "The learned potential PET-MAD-S 1.6 cooled 6 melts of about 100 atoms (starting temperature 3900 to 4300 K) at 110 to 120 K/ps, with its pressure corrected to DFT's, to 45% of their starting temperature, and then to 300 K in a few ps. VASP, in r²SCAN+rVV10 without spin, then relaxed each glass's atoms and volume at 0 K. Springs kept the hot anions from pairing. So fast a quench leaves more disorder than a real glass has, and the composition may really crystallise or unmix.", "caution": "Some of these results are doubtful; see the notes after them.", "cells": 6, "density": {"method": "The volume that VASP's r²SCAN+rVV10 gave after the learned potential's quench.", "known_error": "It was 4% from the measured density (root mean square) in 45 oxide glasses and dense films.", "caution": "Some of these results are doubtful; see the notes after them.", "g_per_cm3": 2.4, "notes_on_the_results": {"caution": ["In cell 2, 7.3% of the volume lies over 2.2 Å from any atom, where another cell of this glass has 1%. Such holes can put the density, the conductivity and the dielectric constants far under a dense film's."]}}, "thermal_conductivity": {"method": "Calculated by the harmonic theory of Allen and Feldman, in r²SCAN+rVV10 without spin, by our plane-wave PAW DFT code. That relaxed each cell's atoms again at its volume, to 0.003 eV/Å, and found its force constants by perturbation theory, at 500 eV and Γ. They were interpolated to 4×4×4 wavevectors, with the long-ranged forces of the Born charges. Those forces are left out in cell 4, where the filled and empty levels at that k-point, which may be a defect's, lie within 0.5 eV, and the levels there are smeared by 0.05 eV. A mode's diffusivity sums its couplings to the others by the heat flux, and we gave that sum's delta function a Gaussian's standard deviation of 1.9 to 2.1 meV, which is four spacings of the lower half of the modes. The modes have Bose–Einstein statistics, and the structure is frozen at every temperature. Anharmonicity, the long free paths of sound waves, any electrons' heat and a film's interfaces are left out.", "known_error": "It usually reads low, and it failed its check on films. For about 55 bulk oxide glasses at room temperature, it gave a median 0.8 of the measured value, and 0.65 to 1.1 for eight in ten. About a quarter of those were measured as diffusivities, which we multiplied by our own heat capacities. For 19 oxide and nitride films the median was 0.8 too, but that range was 0.5 to 1.6, and it predicted the changes between one laboratory's films no better than assuming none. In–Zn and In–Ga–Zn oxides read 0.45 to 0.75, and no oxide of Hf or Zr could be checked. Other temperatures are nearly unchecked, and the cold values can be much lower still, as Si₃N₄'s was at 100 K.", "numerical_tests": "In tests on three to fourteen oxide cells each, other k-points, a higher cutoff or HSE06 moved the value at 300 K by under 2%. Twice the atoms moved Al₂O₃'s by 2%, and SiO₂'s by −1 ± 8%. VASP's force constants, with our own sum, agreed within 3% in two cells.", "at_300_k_w_per_m_k": 0.957, "its_standard_error_over_the_cells": 0.02, "by_cell_at_300_k_w_per_m_k": {"1": 1.02, "2": 0.851, "3": 0.952, "4": 0.975, "5": 0.948, "6": 0.995}, "thermal_diffusivity_at_300_k_mm2_per_s": 0.523, "by_temperature_w_per_m_k": {"100 K": 0.376, "150 K": 0.58, "200 K": 0.738, "250 K": 0.861, "300 K": 0.957, "400 K": 1.09, "500 K": 1.18, "600 K": 1.24}}, "minimum_thermal_conductivity": {"method": "Cahill and Pohl's formula, for comparison, with the speeds of sound from Voigt's averages of VASP's r²SCAN+rVV10 elastic constants. For those a learned potential proposed how the ions follow a strain.", "known_error": "For about 75 oxides and nitrides, the value at 300 K was a median 1.0 times the measured one, and 0.7 to 1.6 for eight in ten. Such cells' Young's moduli average about a fifth under the measured ones, so the speeds are probably a tenth low.", "longitudinal_and_transverse_speeds_km_per_s": [7.87, 4.56], "at_300_k_w_per_m_k": 1.4, "at_high_temperature_w_per_m_k": 1.8}, "thermodynamics": {"method": "Our harmonic sums over the same r²SCAN+rVV10 modes of our DFT code, at constant volume.", "known_error": "They weren't checked against measurements. They leave out anharmonicity, expansion, the glass transition and the configurational entropy.", "heat_capacity_j_per_g_k": {"100 K": 0.216, "150 K": 0.372, "200 K": 0.518, "250 K": 0.648, "300 K": 0.761, "400 K": 0.94, "500 K": 1.07, "600 K": 1.16}, "vibrational_entropy_at_300_k_j_per_k_and_mole_of_atoms": 10.7, "zero_point_energy_mev_per_atom": 121.0}, "vibrations": {"method": "Our sums over the same harmonic r²SCAN+rVV10 modes and Allen–Feldman diffusivities of our DFT code, with the cells pooled. A participation ratio is 1 where all atoms share a mode's energy equally.", "known_error": "They weren't checked against measurements. In four cells of various glasses, VASP's wavenumbers agreed within about 5 cm⁻¹ (root mean square). So small a cell describes the lowest band poorly, and overstates a localised mode's participation ratio.", "columns": ["per cent of the modes", "their mean diffusivity in mm²/s", "per cent of the conductivity at 300 K", "their mean participation ratio at Γ", "per cent of the infrared intensity at Γ, by the Born charges of cells 1, 2, 3, 5 and 6"], "by_wavenumber_per_cm": {"0 to 100": [2.5, 1.141, 10.2, 0.32, 0.0], "100 to 200": [8.7, 0.709, 21.5, 0.41, 0.2], "200 to 300": [10.2, 0.648, 21.5, 0.43, 0.6], "300 to 400": [10.8, 0.551, 17.3, 0.45, 1.9], "400 to 500": [10.1, 0.445, 11.3, 0.44, 3.9], "500 to 600": [7.9, 0.376, 6.3, 0.4, 3.3], "600 to 700": [8.2, 0.329, 4.6, 0.32, 4.0], "700 to 800": [7.4, 0.291, 3.0, 0.34, 6.7], "800 to 900": [7.1, 0.228, 1.7, 0.28, 12.0], "900 to 1000": [6.9, 0.176, 1.0, 0.2, 13.2], "1000 to 1100": [5.8, 0.195, 0.7, 0.18, 13.5], "1100 to 1200": [4.2, 0.158, 0.3, 0.14, 8.8], "1200 to 1300": [4.1, 0.191, 0.3, 0.12, 11.7], "1300 to 1400": [3.3, 0.264, 0.2, 0.12, 10.1], "1400 to 1500": [1.8, 0.166, 0.1, 0.07, 4.4], "1500 to 1600": [0.3, 0.086, 0.0, 0.04, 0.9], "1600 to 1700": [0.1, 0.048, 0.0, 0.03, 0.4], "1800 to 1900": [0.3, 0.046, 0.0, 0.02, 2.0], "1900 to 2000": [0.3, 0.044, 0.0, 0.02, 1.9], "2000 to 2100": [0.1, 0.046, 0.0, 0.02, 0.4]}}, "dielectric_response": {"method": "Perturbation theory in r²SCAN+rVV10 by our DFT code, on a shifted 2×2×2 mesh, with the ions' part from the harmonic modes at Γ. One soft mode can dominate that part in a cell, so these are medians over cells 1, 2, 3, 5 and 6.", "known_error": "These weren't themselves checked against measurements. In 356 oxide cells both constants were a median 2% above those of a method in VASP, whose static constant erred by about 25% against measured oxides. That one was 1.6 to 1.8 times too high for five of nine films with much La or Zr, and only 0.4 to 0.6 of the four highest measured constants, those of Nb₂O₅, SrTa₂O₆, LaLuO₃ and a bismuth borate.", "electronic_dielectric_constant": 2.93, "static_dielectric_constant": 5.26, "mean_born_charges_e": {"B": 2.09, "N": -2.09, "O": -1.75, "Si": 3.27}}, "notes_on_the_results": {"caution": ["In these cells, as last relaxed in r²SCAN+rVV10 by our DFT code, boron has only two neighbours within 2 Å at 11 of 112 sites. The learned potential's fast quench often leaves such atoms, which a real glass needn't have. In r²SCAN+rVV10, cells with them typically have a harmonic mode at 1,800 to 2,100 cm⁻¹, which cells without them lack."]}, "run_times": ["r²SCAN+rVV10 relaxation, perturbation theory with a field and Allen–Feldman sums in our DFT code, 5 runs (99 to 104 atoms): 319 to 426 s each on 16 vCPUs (AMD EPYC).", "r²SCAN+rVV10 relaxation, perturbation theory and Allen–Feldman sums in our DFT code (97 atoms): 239 s on 16 vCPUs (AMD EPYC)."]}